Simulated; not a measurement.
{"formula": "Bi2Cu2InO4S2", "space_group": "I4/mmm", "property": "plasma frequency and Fermi velocity", "method": {"name": "r²SCAN+rVV10", "program": "The DFT code and BoltzTraP2 26.3.1", "known_error": "In our tests on 28 metals, its plasma frequencies missed the measured ones by 13% in the median and were mostly too high, most of all in the magnets Fe and FeSn, at 1.7 and 2.6 times the measured."}, "notes": ["BoltzTraP2 interpolated the bands from 302 irreducible k-points. The sums over the Fermi surface are at 300 K, without spin–orbit coupling. The plasma frequency is Drude's, unscreened. All electrons are taken to have one mean free path λ, which isn't calculated. Correlations that make electrons heavier are left out.", "The remaining notes are on the crystal's structure and ground state.", "r²SCAN binds monovalent Cu in oxides too weakly against divalent Cu and the metal, by about 0.1 eV for each Cu atom in our test against measurement. So it makes Cu₂O unstable against CuO and Cu, though the real one is stable."], "values": {"plasma_frequency_eV": 1.72, "rms_fermi_velocity_1e5_m_per_s": 2.78, "resistivity_times_mean_free_path_1e-16_ohm_m2": 47.5, "lowest_plasma_frequency_eV": 0.31, "highest_plasma_frequency_eV": 2.1, "resistivity_times_mean_free_path_along_best_axis_1e-16_ohm_m2": 32.2, "resistivity_times_mean_free_path_along_worst_axis_1e-16_ohm_m2": 966}, "structure": {"cell": {"a": 3.776, "c": 23.642}, "sites": [["Bi", "4e", 0, 0, 0.3958], ["Cu", "4d", 0, 0.5, 0.25], ["In", "2a", 0, 0, 0], ["O", "8g", 0, 0.5, 0.0557], ["S", "4e", 0, 0, 0.1922]], "relaxed_in": "r²SCAN+rVV10", "starting_structure": "a calculated one from the Alexandria database"}, "ground_state": {"method": "r²SCAN+rVV10", "program": "dft", "energy_above_hull_meV_per_atom": 34, "magnetic_order": "none"}, "notes_on_the_results": {"notes": ["The plasma frequency is 2.10 eV in the ab plane and 0.31 along c, with a root mean square of 1.72. On their own k-mesh, these sums have 0.23 states per eV and atom at the Fermi level.", "The resistivity times λ is 32.2 × 10⁻¹⁶ Ω m² in the ab plane and 966 along c, with a harmonic mean of 47.5.", "The remaining notes are on the crystal's structure and ground state.", "The ground state's Fermi level lies about 0.3 eV below a gap of about 1.1 eV, with 1 hole between them for every 11 atoms."]}, "run_times": {"this_property": ["r²SCAN+rVV10 single point with band energies, 5 runs (11 atoms, 256 k-points): from 7 s (bands at 65 k-points) to 23 s (bands at 320 k-points) on 16 vCPUs (AMD EPYC), summing to 80 s.", "BoltzTraP2, band interpolation and Boltzmann transport, 3 runs (11 atoms, 4 bands): from 3 s (302 irreducible k-points) to 4 s (119 irreducible k-points) on 4 vCPUs (AMD EPYC), summing to 11 s.", "Together these used 22 vCPU-minutes."]}}